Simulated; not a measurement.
{"formula": "SiO2", "space_group": "C2/c", "property": "point defect", "of": {"defect": "N on O's site", "site": ["O", "8f", 0.209, 0.4617, 0.977]}, "method": {"name": "HSE06 supercell at one k-point, with the atoms held where r²SCAN left them after a search in PBEsol, and corrected for its size", "program": "VASP 6.6.1, with our DFT code for the band gap and the permittivities, and pydefect 0.10.1 for the correction"}, "notes": ["Each charge's spin was chosen at a k-point that splits degenerate levels, and in PBEsol unless another came close there, so a higher one may be the true one. Only the nearest neighbours are listed, so longer bonds may be left out.", "The remaining notes are on the crystal's structure and ground state.", "The measured crystal that matches it was made under high pressure, and may be only metastable at normal pressure.", "A real form can lie above another if it is made at high pressure or temperature. DFT can also misrank two forms, as r²SCAN puts rutile above anatase, and hcp Co above bcc.", "The gap in r²SCAN is typically 20 to 30% too narrow, by our tests."], "caution": "Some of these results are doubtful; see the notes after them.", "values": {"host_band_gap_eV": 7.71, "stable_charges": [1, 0, -1], "transition_levels": [{"charges": "+1/0", "above_valence_band_eV": 1.23, "below_conduction_band_eV": 6.48}, {"charges": "0/-1", "above_valence_band_eV": 3.54, "below_conduction_band_eV": 4.17}]}, "structure": {"cell": {"a": 7.148, "b": 12.396, "c": 7.134, "beta": 119.56}, "sites": [["Si", "8f", 0.1822, 0.1415, 0.0725], ["Si", "8f", 0.216, 0.4081, 0.4588], ["O", "4c", 0.25, 0.25, 0], ["O", "4e", 0, 0.3659, 0.25], ["O", "8f", 0.0759, 0.1261, 0.5606], ["O", "8f", 0.209, 0.4617, 0.977], ["O", "8f", 0.2343, 0.3536, 0.6721]], "relaxed_in": "r²SCAN", "starting_structure": "a measured one from the Crystallography Open Database"}, "ground_state": {"method": "r²SCAN", "program": "our DFT code", "energy_above_hull_meV_per_atom": 14, "magnetic_order": "none"}, "notes_on_the_results": {"notes": ["Charges from +1 to −1 were calculated, in a supercell of 96 atoms whose images lie 11.3 Å apart. There, at one mean-value k-point, away from Γ, VASP relaxed twelve defect structures with PBEsol, and then, with r²SCAN, the best at each charge that the defect held. A relaxation stops, often at its first step in the second functional, once it is predicted to gain under 4 meV more in the first or 8 meV in the second, and that gain is counted. One that runs out of steps may have up to 50 meV left. The size correction (after Kumagai and Oba) uses a static permittivity of 5.0 to 5.2 by axis. Of three sites it is on the one that is lowest at a charge of −1, by 0.07 and 0.24 eV in PBEsol. Its other charges were started only there, and on another site its levels may differ. Of the five sites that O has, only three were calculated.", "VASP then ran HSE06 on three of the defect's structures and on the perfect cell, with the atoms held. Those are the states that were stable in r²SCAN or might become so, and the hybrid hasn't tested any other charge. The valence-band top is the perfect cell's highest level, moved by r²SCAN's step from its k-point to the true top, and the gap of 7.7 eV is HSE06's by our DFT code.", "As the Fermi level rises through the gap, the defect's charge goes from +1 to 0, then −1. (+1/0) lies 1.23 eV above the valence-band top and 6.48 eV below the conduction-band bottom. (0/−1) lies 3.54 eV above the valence-band top and 4.17 eV below the conduction-band bottom.", "Counting from the valence-band top, the study from r²SCAN's energies, in the same gap, has (+1/0) at 1.35 eV; (0/−1) at 3.58 eV.", "At a charge of −1, it has 2 Si at 1.62 Å, where O had 2 Si at 1.62 Å. At a charge of 0, with one unpaired electron and 83% of the atoms' spin on one N, it has 2 Si at 1.71 Å, where O had 2 Si at 1.62 Å. At a charge of +1, with two unpaired electrons and 78% of the atoms' spin on one N, it has 2 Si at 1.78 Å, where O had 2 Si at 1.62 Å.", "At a charge of +1, HSE06 leaves a force of 0.7 eV/Å, net of any in the perfect cell, on an atom, so that state might gain up to some tenths of an eV by relaxing.", "HSE06 often makes so wide a gap too narrow, by a few tenths of an eV or, in the widest, by over 2 eV, so levels may lie further from one edge or both than is given, and one just inside the true gap may be missed.", "The remaining notes are on the crystal's structure and ground state.", "The crystal lies 14 meV per atom above another structure of this formula, a measured one (COD 9005017) in space group P3_221."], "on_the_method": {"known_error": "Only two deep acceptors' levels were checked, which were 0.06 and 0.13 eV deeper than measured."}}, "run_times": {"this_property": ["Our DFT code, r²SCAN single point (24 atoms, 40 k-points): 9 s on 4 vCPUs (Intel Xeon Platinum 8488C).", "Our DFT code, HSE06 single point with band energies (24 atoms, 3×3×3 k-mesh, bands at 1 k-point): 50 s on 16 vCPUs (Intel Xeon).", "Our DFT code, r²SCAN single point with band energies (24 atoms, 4×4×4 k-mesh, bands at 4 k-points): 15 s on 4 vCPUs (Intel Xeon 6975P-C).", "Our DFT code, r²SCAN DFPT Γ-point phonons, permittivity and Born charges with their ground state (24 atoms, 40 k-points, further k-points of its own for the field's response): 2.4 min on 4 vCPUs (Intel Xeon 6975P-C).", "pydefect, finite-size charge corrections, 13 runs: 2 to 3 s each on 4 vCPUs, summing to 33 s.", "Its runs, timed or not, include those on the perfect crystal, and the semilocal search for the defect's structures."]}}